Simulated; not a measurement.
{"formula": "C5H6ClNO5", "space_group": "P-1", "property": "Bader charges", "method": {"name": "r²SCAN+rVV10, with Bader's analysis of the density", "program": "our DFT code", "known_error": "In our tests on over 100 crystals, our DFT code's and VASP's mean charges of an element differed by 0.01 e in the median, and by about 0.3 e at most, in perchlorates, where our DFT code's match a calculation with all the electrons."}, "notes": ["Sites are numbered by element in the order of the structure's list, and are given only where an element's atoms differ by 0.05 e or more.", "A Bader charge is not an oxidation state: in a salt it's usually smaller, and in an alloy it also counts how the atoms share the space.", "Our own script averages the atoms' charges, and gives any maximum of the density on a bond between two like atoms of a non-metal or metalloid to those atoms.", "The remaining notes are on the crystal's structure and ground state.", "In a crystal of molecules, the gap in r²SCAN+rVV10 was typically 35 to 45% narrower than by G₀W₀ in our tests."], "values": {"mean_charges_e": {"C": 0.34, "H": 0.29, "O": -1.08, "N": -1.34, "Cl": 3.32}, "charges_of_unlike_sites_e": {"C1": 0.03, "C2": 0.54, "C3": 0.0, "C4": 0.47, "C5": 0.65, "H1": 0.12, "H2": 0.19, "H3": 0.51, "H4": 0.11, "H5": 0.16, "H6": 0.65, "O1": -1.05, "O2": -1.2, "O3": -1.07, "O4": -1.06, "O5": -1.05}, "mean_basin_volumes_Å3": {"C": 9.8, "H": 4.2, "O": 16.3, "N": 12.2, "Cl": 5.5}}, "structure": {"cell": {"a": 5.048, "b": 8.094, "c": 8.948, "alpha": 99.46, "beta": 93.11, "gamma": 104.77}, "sites": [["C", "2i", 0.0347, 0.2642, 0.0732], ["C", "2i", 0.0334, 0.7472, 0.6257], ["C", "2i", 0.1279, 0.6408, 0.852], ["C", "2i", 0.1594, 0.1651, 0.1499], ["C", "2i", 0.1605, 0.6442, 0.6984], ["H", "2i", 0.0631, 0.2645, 0.9543], ["H", "2i", 0.0548, 0.7603, 0.5085], ["H", "2i", 0.2013, 0.0842, 0.3513], ["H", "2i", 0.2306, 0.5648, 0.9121], ["H", "2i", 0.287, 0.0866, 0.0999], ["H", "2i", 0.3863, 0.4851, 0.6743], ["O", "2i", 0.2097, 0.8146, 0.2939], ["O", "2i", 0.3102, 0.5572, 0.6146], ["O", "2i", 0.3329, 0.1286, 0.5932], ["O", "2i", 0.4165, 0.0835, 0.8446], ["O", "2i", 0.4885, 0.6307, 0.2055], ["N", "2i", 0.1189, 0.1633, 0.2966], ["Cl", "2i", 0.4887, 0.8099, 0.2663]], "relaxed_in": "r²SCAN+rVV10", "starting_structure": "a measured one from the Crystallography Open Database"}, "ground_state": {"method": "r²SCAN+rVV10", "program": "our DFT code", "energy_above_hull_meV_per_atom": 628, "magnetic_order": "none"}, "notes_on_the_results": {"notes": ["The remaining notes are on the crystal's structure and ground state.", "Its volume ends 9% smaller than in the measured structure from which it began. The calculation leaves out thermal and zero-point expansion."]}, "run_times": {"this_property": ["Our DFT code, r²SCAN+rVV10 single point with Bader charges (36 atoms, 128 k-points): 30 s on 16 vCPUs (Intel Xeon)."]}}